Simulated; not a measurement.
{"material": "amorphous BaO on monolayer WS₂", "family": "amorphous insulators on monolayer channels", "design": {"channel": "WS2", "host": "Ba", "guest": null, "share": 0.4, "nitrogen": 0}, "what": "one periodic stack of partly crystallised BaO and monolayer WS₂, with two interfaces", "formula": "Ba49W12H8O53S24", "method": "A stack is periodic, with one perfect trigonal prismatic sheet of 12 formula units between the two faces of a film of the insulator. The film was melted and quenched alone by the learned potential PET-MAD, with every mass set to 25 u, and four hydrogens on each face, which extra anions balance (two H₂O in an oxide). Restraints kept it within 21 Å, the anions apart, and each hydrogen on an anion near its face. That potential, with D3's dispersion, laid the sheet on the film and set the stack's height. Then r²SCAN+rVV10 relaxed its atoms for up to about eight steps at Γ, and r²SCAN at one other k-point lined up the sheet and the film's middle by the potentials at their atoms. The insulator's edges are medians over 6 cells of the glass alone, which PET-MAD quenched and r²SCAN relaxed. They are from PBE0 with 1/ε∞ of exact exchange, in one snapshot of PET-MAD's zero-point and 300 K vibrations. The sheet is cut from the 2H crystal, as r²SCAN+rVV10 relaxes that. Its edges are the free sheet's in HSE06, each moved as spin–orbit coupling moves r²SCAN's. The code is our DFT code, but for the crystal, the spin–orbit shifts and the glass's ε∞, which are VASP's.", "check_against_measurements": {"summary": "This method failed its check, against 20 barriers for holes by photoemission on MoS₂ and WS₂ of one or more layers. A change of insulator was 1.31 eV off (root mean square), where 0.5 was allowed and predicting no change gives 1.28. The values were 1.0 eV off, and the worst, one each of TiO₂ and ZnO, 2.5 eV. Three changes of channel on silica were 0.95 eV off, against 0.57. Six conduction edges by internal photoemission were from 0.4 eV too low to 1.4 eV too high. These figures are from before hydrogen was tethered to the anions in the melt. The channel's gap, which the barrier for electrons subtracts, is unchecked, as are the density, the permittivity and the bonds.", "properties": {}}, "caveats": ["The barriers rest on the dipoles of the film's faces, which the potential and the assumed amount of hydrogen set, and the standard errors leave that out. The potential feels no long-range field, and nothing keeps a film unpolarised. So a stack's barriers are for the film's middle, between faces whose own can differ by 2 eV. An insulator that is grown on a sheet may meet it quite differently, and its screening of the sheet's gap isn't included.", "A stack has a gap if r²SCAN gives it over 0.3 eV at its one k-point. The others are averaged in, and the mean is unsound if they are the majority.", "By our own rule, a cell is partly crystallised if its cations' strongest Bragg peak is over half a perfect crystal's. Glassy ones have 0.15 to 0.4 of it, and some lie between.", "The hybrid's gaps of these glasses can miss those of real films by about 2 eV either way. Silica's is 9.9 eV against a measured 8.9 (Afanas'ev and Stesmans, 2000).", "The quick quench leaves defects in some films, such as molecules of water, or silicon with under four anions."], "this_stack": {"electron_barrier_ev": null, "hole_barrier_ev": null, "r2scan_gap_at_one_k_point_ev": 0.195}, "mean_of_all_stacks": {"electron_barrier_ev": null, "hole_barrier_ev": null, "percent_with_a_gap": 14.286}, "partly_crystallised": true, "strongest_bragg_peak_of_the_cations": 0.916, "closest_pair_across_without_hydrogen": {"atoms": "S–O", "angstrom": 2.97}, "hydrogens_on_no_anion": 0, "quench_ps": 15.0, "structure_from_learned_potential": {"lattice_angstrom": [[10.97, 0.0, 0.0], [-5.485, 9.5, 0.0], [0.0, 0.0, 28.945]], "sites_fractional": [["W", 0.1631, 0.664, 0.0561], ["S", 0.8301, 0.3304, 0.0013], ["S", 0.8301, 0.3312, 0.1094], ["W", 0.3284, 0.9957, 0.056], ["S", 0.9974, 0.6637, 0.0012], ["S", 0.9952, 0.6634, 0.1095], ["W", 0.1634, 0.1639, 0.0559], ["S", 0.8293, 0.8303, 0.0012], ["S", 0.831, 0.8314, 0.1082], ["W", 0.3294, 0.496, 0.0565], ["S", 0.9974, 0.1643, 0.0015], ["S", 0.996, 0.1637, 0.1097], ["W", 0.4963, 0.8312, 0.0565], ["S", 0.1636, 0.4974, 0.0026], ["S", 0.1627, 0.4968, 0.1099], ["W", 0.4953, 0.3303, 0.0554], ["S", 0.1635, 0.9977, 0.0019], ["S", 0.1623, 0.9965, 0.1098], ["W", 0.663, 0.6639, 0.0555], ["S", 0.3296, 0.331, 0.0017], ["S", 0.3305, 0.3298, 0.1101], ["W", 0.8305, 0.9981, 0.0553], ["S", 0.4944, 0.664, 0.0033], ["S", 0.4974, 0.6636, 0.1102], ["W", 0.6643, 0.1642, 0.0556], ["S", 0.3301, 0.8302, 0.002], ["S", 0.3291, 0.8305, 0.1102], ["W", 0.8306, 0.497, 0.0551], ["S", 0.4956, 0.1628, 0.0022], ["S", 0.4963, 0.1634, 0.1087], ["W", 0.9973, 0.8304, 0.0551], ["S", 0.6627, 0.4974, 0.0015], ["S", 0.6629, 0.4959, 0.1084], ["W", 0.9962, 0.33, 0.0556], ["S", 0.663, 0.9963, 0.0023], ["S", 0.6644, 0.9985, 0.1098], ["O", 0.9043, 0.4894, 0.6668], ["Ba", 0.2479, 0.1584, 0.64], ["Ba", 0.4526, 0.2599, 0.5228], ["O", 0.6367, 0.1038, 0.6946], ["Ba", 0.875, 0.9898, 0.2853], ["Ba", 0.6684, 0.8728, 0.4028], ["O", 0.4485, 0.5029, 0.8134], ["O", 0.5499, 0.3049, 0.3141], ["O", 0.2083, 0.8881, 0.6408], ["Ba", 0.3213, 0.4438, 0.7295], ["Ba", 0.0731, 0.5732, 0.4617], ["Ba", 0.4644, 0.7763, 0.2239], ["O", 0.9113, 0.9929, 0.6645], ["O", 0.8351, 0.7271, 0.2911], ["Ba", 0.1562, 0.8632, 0.5512], ["O", 0.5374, 0.5117, 0.2224], ["Ba", 0.0246, 0.0461, 0.7516], ["Ba", 0.1594, 0.3668, 0.5518], ["Ba", 0.3754, 0.4796, 0.4346], ["O", 0.0578, 0.8183, 0.7555], ["O", 0.053, 0.3203, 0.7548], ["Ba", 0.9721, 0.7859, 0.3744], ["O", 0.7191, 0.8949, 0.4926], ["O", 0.1057, 0.1001, 0.8352], ["O", 0.2121, 0.3895, 0.6415], ["O", 0.0266, 0.8041, 0.4648], ["Ba", 0.8559, 0.4632, 0.5792], ["O", 0.4418, 0.998, 0.8128], ["O", 0.0882, 0.6004, 0.8381], ["Ba", 0.8606, 0.9671, 0.5781], ["O", 0.8203, 0.1953, 0.5793], ["Ba", 0.705, 0.6386, 0.7861], ["Ba", 0.3716, 0.7124, 0.8226], ["Ba", 0.7702, 0.1707, 0.4892], ["Ba", 0.076, 0.078, 0.4606], ["O", 0.5453, 0.8122, 0.3131], ["Ba", 0.4605, 0.7697, 0.5217], ["Ba", 0.0088, 0.4026, 0.2231], ["O", 0.5669, 0.3369, 0.8945], ["Ba", 0.3637, 0.9645, 0.4305], ["Ba", 0.0152, 0.5467, 0.7539], ["O", 0.3405, 0.2096, 0.4341], ["Ba", 0.5562, 0.5763, 0.3146], ["O", 0.2641, 0.4202, 0.3521], ["Ba", 0.5303, 0.2631, 0.2198], ["Ba", 0.6296, 0.8487, 0.6994], ["Ba", 0.1815, 0.8848, 0.2574], ["O", 0.9288, 0.491, 0.3867], ["Ba", 0.5257, 0.5703, 0.8999], ["O", 0.8313, 0.704, 0.8786], ["O", 0.1222, 0.5964, 0.5534], ["Ba", 0.0894, 0.3261, 0.8452], ["Ba", 0.3237, 0.9443, 0.7283], ["O", 0.4341, 0.9854, 0.242], ["Ba", 0.7952, 0.6622, 0.2055], ["Ba", 0.9356, 0.2545, 0.6688], ["O", 0.7143, 0.3921, 0.4961], ["O", 0.4153, 0.9933, 0.5232], ["Ba", 0.5573, 0.0645, 0.6087], ["O", 0.3432, 0.2033, 0.727], ["O", 0.7325, 0.8786, 0.2092], ["Ba", 0.8409, 0.4853, 0.3029], ["Ba", 0.8352, 0.4401, 0.8723], ["O", 0.1291, 0.1009, 0.5511], ["O", 0.7821, 0.4245, 0.217], ["O", 0.345, 0.7039, 0.7266], ["Ba", 0.3825, 0.219, 0.824], ["Ba", 0.6259, 0.3485, 0.7003], ["O", 0.9312, 0.0079, 0.3775], ["O", 0.0343, 0.3006, 0.466], ["O", 0.2283, 0.9154, 0.3467], ["O", 0.8141, 0.1942, 0.8662], ["Ba", 0.2705, 0.667, 0.3361], ["O", 0.8686, 0.2313, 0.2912], ["Ba", 0.2496, 0.6598, 0.6399], ["O", 0.5109, 0.2921, 0.6124], ["Ba", 0.5548, 0.5628, 0.6096], ["O", 0.2749, 0.5127, 0.8995], ["O", 0.3088, 0.0312, 0.9003], ["O", 0.6361, 0.6, 0.4043], ["Ba", 0.7035, 0.1333, 0.7833], ["O", 0.5133, 0.7933, 0.6112], ["O", 0.3321, 0.7043, 0.4323], ["Ba", 0.7652, 0.6696, 0.4912], ["O", 0.7696, 0.916, 0.7817], ["O", 0.2975, 0.507, 0.2554], ["O", 0.1477, 0.1118, 0.2608], ["O", 0.6391, 0.6053, 0.6994], ["Ba", 0.935, 0.7529, 0.6684], ["O", 0.5716, 0.8202, 0.8821], ["Ba", 0.2971, 0.1923, 0.3426], ["Ba", 0.996, 0.2869, 0.3708], ["O", 0.0919, 0.6256, 0.2692], ["O", 0.424, 0.5012, 0.5261], ["Ba", 0.6607, 0.3632, 0.4088], ["O", 0.7533, 0.4126, 0.7862], ["O", 0.8186, 0.6964, 0.5808], ["Ba", 0.8312, 0.9627, 0.8704], ["Ba", 0.5437, 0.0339, 0.8985], ["Ba", 0.5965, 0.0814, 0.3131], ["Ba", 0.1114, 0.8463, 0.846], ["O", 0.6235, 0.095, 0.4064], ["H", 0.441, 0.4931, 0.227], ["H", 0.2694, 0.4522, 0.2841], ["H", 0.7559, 0.9339, 0.1815], ["H", 0.1764, 0.2019, 0.2469], ["H", 0.2332, 0.5486, 0.9206], ["H", 0.5108, 0.2854, 0.9206], ["H", 0.2662, 0.0539, 0.9253], ["H", 0.8479, 0.7102, 0.9115]]}, "structure_after_r2scan": {"lattice_angstrom": [[10.97, 0.0, 0.0], [-5.485, 9.5, 0.0], [0.0, 0.0, 28.945]], "sites_fractional": [["W", 0.1508, 0.6639, 0.0538], ["S", 0.8169, 0.3305, 0.999], ["S", 0.8173, 0.3317, 0.1087], ["W", 0.3156, 0.9967, 0.054], ["S", 0.9841, 0.6635, 0.9993], ["S", 0.984, 0.664, 0.1078], ["W", 0.1504, 0.1636, 0.0539], ["S", 0.8165, 0.8308, 0.9992], ["S", 0.8181, 0.8316, 0.1071], ["W", 0.3166, 0.4974, 0.0542], ["S", 0.9841, 0.1647, 0.9994], ["S", 0.9839, 0.1645, 0.1082], ["W", 0.4834, 0.8314, 0.0545], ["S", 0.15, 0.4971, 0.9998], ["S", 0.1501, 0.4975, 0.1083], ["W", 0.4834, 0.331, 0.0539], ["S", 0.1507, 0.9976, 0.9993], ["S", 0.1496, 0.9969, 0.1084], ["W", 0.6498, 0.6641, 0.054], ["S", 0.317, 0.3312, 0.9995], ["S", 0.3167, 0.3302, 0.1083], ["W", 0.8175, 0.9981, 0.0538], ["S", 0.4824, 0.6656, 0.0005], ["S", 0.4835, 0.6641, 0.1086], ["W", 0.6519, 0.1654, 0.0542], ["S", 0.3174, 0.8311, 0.9996], ["S", 0.3162, 0.8306, 0.1086], ["W", 0.8171, 0.4962, 0.0538], ["S", 0.4833, 0.1637, 0.0003], ["S", 0.4832, 0.1637, 0.1079], ["W", 0.9845, 0.8314, 0.0533], ["S", 0.6505, 0.4976, 0.9997], ["S", 0.6505, 0.4965, 0.1078], ["W", 0.9826, 0.3309, 0.0539], ["S", 0.6506, 0.9973, 0.0001], ["S", 0.6513, 0.9985, 0.1084], ["O", 0.8941, 0.4802, 0.6697], ["Ba", 0.2532, 0.1582, 0.6393], ["Ba", 0.4656, 0.2641, 0.5227], ["O", 0.6012, 0.082, 0.6981], ["Ba", 0.9013, 0.0002, 0.286], ["Ba", 0.6852, 0.8795, 0.4039], ["O", 0.4477, 0.4993, 0.8148], ["O", 0.5685, 0.3126, 0.3126], ["O", 0.2002, 0.8825, 0.6423], ["Ba", 0.3247, 0.4431, 0.7289], ["Ba", 0.0834, 0.5759, 0.4633], ["Ba", 0.4765, 0.7766, 0.2286], ["O", 0.8958, 0.9815, 0.6679], ["O", 0.8519, 0.7306, 0.289], ["Ba", 0.1643, 0.8651, 0.5512], ["O", 0.5511, 0.5211, 0.2206], ["Ba", 0.0241, 0.0419, 0.7529], ["Ba", 0.1671, 0.3679, 0.5517], ["Ba", 0.392, 0.4848, 0.4354], ["O", 0.0445, 0.8059, 0.7602], ["O", 0.0429, 0.3065, 0.7579], ["Ba", 0.9864, 0.7884, 0.3764], ["O", 0.7278, 0.8968, 0.4935], ["O", 0.1111, 0.0959, 0.8381], ["O", 0.2037, 0.3825, 0.6429], ["O", 0.0357, 0.8073, 0.4656], ["Ba", 0.8614, 0.4628, 0.5802], ["O", 0.436, 0.9889, 0.8147], ["O", 0.0956, 0.5932, 0.8415], ["Ba", 0.8661, 0.9668, 0.5792], ["O", 0.8211, 0.1926, 0.5818], ["Ba", 0.7088, 0.636, 0.7848], ["Ba", 0.3747, 0.7113, 0.821], ["Ba", 0.779, 0.1717, 0.4912], ["Ba", 0.0886, 0.0822, 0.4618], ["O", 0.5529, 0.8129, 0.3144], ["Ba", 0.4698, 0.7709, 0.5219], ["Ba", 0.0333, 0.4063, 0.2253], ["O", 0.5624, 0.3276, 0.898], ["Ba", 0.3788, 0.97, 0.4316], ["Ba", 0.0188, 0.5429, 0.7548], ["O", 0.3503, 0.2106, 0.4348], ["Ba", 0.5764, 0.582, 0.3155], ["O", 0.2764, 0.4208, 0.3542], ["Ba", 0.5436, 0.2684, 0.2226], ["Ba", 0.6314, 0.8468, 0.6987], ["Ba", 0.1977, 0.8884, 0.2605], ["O", 0.9449, 0.5029, 0.3858], ["Ba", 0.5086, 0.557, 0.8992], ["O", 0.8201, 0.6936, 0.8775], ["O", 0.1235, 0.595, 0.555], ["Ba", 0.0821, 0.3157, 0.8469], ["Ba", 0.3258, 0.9415, 0.7276], ["O", 0.4513, 0.9928, 0.2421], ["Ba", 0.8075, 0.6703, 0.2054], ["Ba", 0.9433, 0.2545, 0.6688], ["O", 0.7258, 0.3965, 0.4962], ["O", 0.4228, 0.9939, 0.5242], ["Ba", 0.5609, 0.0626, 0.6091], ["O", 0.3301, 0.1942, 0.7292], ["O", 0.7467, 0.8878, 0.2097], ["Ba", 0.8622, 0.4916, 0.3019], ["Ba", 0.8257, 0.4334, 0.8717], ["O", 0.1292, 0.0982, 0.5525], ["O", 0.8011, 0.4343, 0.2144], ["O", 0.3254, 0.6914, 0.7293], ["Ba", 0.386, 0.2213, 0.82], ["Ba", 0.6281, 0.3457, 0.6994], ["O", 0.9451, 0.0125, 0.3766], ["O", 0.0395, 0.3018, 0.4668], ["O", 0.2426, 0.9183, 0.348], ["O", 0.7978, 0.1821, 0.868], ["Ba", 0.2846, 0.6701, 0.3403], ["O", 0.8875, 0.2389, 0.2912], ["Ba", 0.2528, 0.6586, 0.6393], ["O", 0.5112, 0.2885, 0.613], ["Ba", 0.5599, 0.5628, 0.6098], ["O", 0.2593, 0.5079, 0.9052], ["O", 0.3018, 0.0534, 0.9049], ["O", 0.6503, 0.6069, 0.4042], ["Ba", 0.7054, 0.131, 0.7824], ["O", 0.5115, 0.7883, 0.6122], ["O", 0.3405, 0.7049, 0.434], ["Ba", 0.777, 0.6736, 0.4925], ["O", 0.7635, 0.9108, 0.7845], ["O", 0.3113, 0.4978, 0.2575], ["O", 0.1739, 0.1229, 0.2595], ["O", 0.6104, 0.5875, 0.7018], ["Ba", 0.9403, 0.752, 0.6686], ["O", 0.5644, 0.8146, 0.8878], ["Ba", 0.3134, 0.1973, 0.3441], ["Ba", 0.0103, 0.2919, 0.3735], ["O", 0.1166, 0.6296, 0.269], ["O", 0.4286, 0.4989, 0.5271], ["Ba", 0.6799, 0.3705, 0.4091], ["O", 0.7515, 0.4067, 0.7876], ["O", 0.8209, 0.6944, 0.5827], ["Ba", 0.8213, 0.953, 0.8705], ["Ba", 0.5284, 0.0304, 0.8973], ["Ba", 0.615, 0.0866, 0.3142], ["Ba", 0.1114, 0.8403, 0.8469], ["O", 0.6376, 0.1012, 0.4064], ["H", 0.4539, 0.4954, 0.2285], ["H", 0.2845, 0.4509, 0.2878], ["H", 0.7719, 0.9585, 0.1861], ["H", 0.2052, 0.2181, 0.2494], ["H", 0.2049, 0.5552, 0.9016], ["H", 0.4775, 0.2562, 0.9132], ["H", 0.2315, 0.0825, 0.903], ["H", 0.8358, 0.6997, 0.9105]]}, "definitions": "The barrier for holes is the channel's valence edge less the insulator's, and that for electrons is the insulator's conduction edge less the channel's. By our own rule, the glass's valence edge passes over one filled level for every 20 anions, which in oxides usually puts it 0.2 to 0.7 eV under the highest, and with nitrogen can put it further. Its conduction edge passes over up to as many empty levels that are spread over fewer than ten atoms.", "notes_on_the_results": {"why_null": "Most of this design's stacks have no gap, so charge can cross their interfaces and pin the line-up. The mean barriers are left null, as are those of each stack with no gap."}, "run_times": ["r²SCAN and HSE06 on the channel in our DFT code, 2 runs (3 to 12 atoms): 22 to 28 s each on 16 vCPUs (AMD EPYC, Intel Xeon).", "melt, quench and vibrations of the glass with PET-MAD, 6 runs (88 atoms): 935 to 1,506 s each on 4 vCPUs (AMD EPYC).", "r²SCAN relaxation of the glass in our DFT code, 6 runs (88 atoms): 201 to 2,735 s each on 16 vCPUs (AMD EPYC, Intel Xeon).", "levels of the glass in our DFT code, once with HSE06 and twice with dielectric-dependent PBE0, 6 runs (88 atoms): 299 to 526 s each on 16 vCPUs (AMD EPYC, Intel Xeon).", "melt and quench of the film with PET-MAD, 16 runs (110 atoms): 584 to 1,701 s each on 4 vCPUs (AMD EPYC, Intel Xeon).", "relaxation of the sheet on the film with PET-MAD and D3, 16 runs (146 atoms): 166 to 616 s each on 4 vCPUs (AMD EPYC).", "r²SCAN+rVV10 relaxation of the stack in our DFT code, 14 runs (146 atoms): 94 to 377 s each on 16 vCPUs (AMD EPYC, Intel Xeon).", "r²SCAN+rVV10 relaxation of the stack in our DFT code, with no result as it stopped with an error, 4 runs: 171 to 316 s each on 16 vCPUs (Intel Xeon)."]}